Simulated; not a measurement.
{"material": "amorphous SiO₂/largely crystalline HfO₂ with an oxide layer of 50% Ba and 50% Tl", "family": "dipole layers between amorphous silica and largely crystalline hafnia", "design": {"dopant": "Tl", "codopant": "Ba", "share": 50}, "added_cations_1e14_per_cm2": {"Ba": 3.63, "Tl": 3.63}, "method": "Learned potentials made this structure. NEP89 quenched the two films, and PET-MAD relaxed them, and then, with every mass set to 25 u, melted the middle of the stack at 5000 K, held it at 3200 K for 4.5 ps, cooled it to 1400 K in 9 ps and then to 100 K, and relaxed it. r²SCAN at 500 eV (PAW, Γ point, dipole correction) then relaxed it for up to 12 steps, towards 0.12 eV/Å. Atoms tagged 0 stayed where the potentials put them, and those tagged 2 moved as one body. The undoped stacks' and crystalline oxides' values were calculated beforehand in the DFT code, with the same PAW files. A threshold shift is the vacuum step of a blank, which is the same stack with a layer of HfO₂, less this stack's.", "check_against_measurements": "This method missed its check: for six elements, differences between mean shifts were 0.32 V off, where 0.25 was allowed and predicting no change gives 0.44. That supports a large change's direction, and not its size. The other quantities are unchecked. No measured shift was compared for Ba. No measured shift was compared for Tl.", "limits": "There is no silicon channel, gate metal or fixed charge, and the layer was put at the interface by hand. The potentials have no explicit long-range electrostatics. PET-MAD's energies favour large dipoles more than r²SCAN's do, so it probably exaggerates differences between layers. The slab's free faces can set its gap. The melt's height is fixed by an assumed volume for each oxide, which the added thickness mostly repeats.", "note": "This is one small glass. Its step scatters from glass to glass by 0.6 to 1.2 V, depending on the layer, so only the mean of many is a prediction. A state's shares are as the DFT code divides it among the atoms, and another division would give other shares.", "zero_of_the_shifts": "The blank only adds HfO₂ to HfO₂, which should shift nothing, yet its vacuum step lies 0.26 ± 0.05 V from that of the stack with no layer, for an unknown cause. So the zero of these shifts is unsure by about that much, and those from the blank were mostly more negative than the measured ones.", "threshold_shift_of_all_cells_V": {"mean": -1.198, "standard_error": 0.087, "cells": 123, "mean_from_the_stack_with_no_layer": -0.944}, "r2SCAN": {"vacuum_step_hafnia_less_silica_eV": -1.002, "slab_gap_eV": 3.027, "highest_filled_state_shares": {"O": 0.61, "Si": 0.02, "Hf": 0.02, "Ba": 0.01, "Tl": 0.35}, "lowest_empty_state_shares": {"O": 0.31, "Si": 0.01, "Hf": 0.09, "Ba": 0.06, "Tl": 0.53}, "threshold_shift_V": 0.254, "largest_force_left_eV_per_angstrom": 0.208, "dopants": {"Ba": {"effective_coordination_number": 5.24, "oxygen_bond_angstrom": 2.684, "share_of_its_oxygens_on_Si": 0.44, "share_of_its_oxygens_on_Hf": 0.56}, "Tl": {"effective_coordination_number": 4.35, "oxygen_bond_angstrom": 2.663, "share_of_its_oxygens_on_Si": 0.81, "share_of_its_oxygens_on_Hf": 0.19}}, "Si_O_Si_bridges": 47, "oxygens_on_one_Si": 4, "O_O_bonds": 0}, "structure_from_the_learned_potentials": {"cell_angstrom": [10.5, 10.5, 29.0], "elements": "O Si Si O Si Si O O O O O O O O Si Si O Si O O Si O Si O O O O O O O O O Si Si Si Si O Si O O O O O O O O O Si Si Si O O Si O Si Si Si O O Si O Si O O O O O O O O Si O O O O Hf O Hf Hf O O Hf O O Hf O O O O O O O O O Hf O O O O Hf Hf O Hf Hf Hf O O Hf O Hf O O Hf Hf Hf O Hf O Hf Hf O Hf O O O O O O O O O O O O Hf O O Hf O O Hf Hf O O Ba Ba O Tl O Tl Tl O Ba Tl O O Ba O", "tags": "00111101010010011110101010000111100000111001111110000100010111100000100121211221211121122222111212121221122221222221121211111112212111122221121211111111111111", "positions_angstrom": [[3.792, 8.636, 7.521], [7.759, 6.128, 5.788], [9.858, 1.029, 9.254], [5.243, 9.317, 12.234], [10.425, 8.749, 8.725], [1.677, 9.881, 10.776], [2.529, 9.743, 5.592], [4.064, 5.229, 9.711], [0.84, 8.974, 7.395], [9.586, 7.362, 8.828], [9.82, 1.981, 7.924], [0.315, 0.647, 5.904], [0.834, 8.667, 10.042], [5.934, 2.507, 5.498], [5.158, 8.145, 8.262], [5.219, 0.34, 12.893], [7.604, 3.108, 11.697], [3.155, 1.182, 8.991], [4.22, 1.348, 12.081], [5.305, 6.587, 7.88], [10.05, 10.35, 13.018], [7.894, 6.068, 7.399], [4.846, 5.312, 11.124], [7.062, 10.428, 5.452], [6.445, 3.216, 9.369], [6.581, 5.103, 5.34], [7.075, 1.338, 7.65], [5.059, 8.904, 5.215], [7.426, 7.683, 5.379], [5.051, 8.337, 9.857], [2.769, 8.63, 11.531], [6.542, 0.817, 10.248], [7.403, 4.073, 10.358], [0.003, 4.905, 5.927], [1.467, 10.311, 6.677], [2.9, 5.617, 5.721], [6.392, 8.9, 7.52], [5.436, 4.038, 5.805], [4.365, 3.983, 11.921], [4.519, 6.737, 11.851], [8.799, 1.835, 10.14], [0.161, 3.307, 5.774], [8.515, 2.015, 5.601], [6.466, 5.305, 10.937], [1.02, 10.133, 12.301], [0.732, 0.729, 10.054], [3.054, 2.487, 10.012], [7.712, 1.395, 11.379], [6.124, 1.674, 8.9], [7.073, 1.446, 6.031], [10.377, 5.223, 7.526], [4.625, 1.343, 8.229], [3.629, 8.592, 5.885], [8.644, 4.905, 9.627], [6.535, 8.962, 5.881], [9.963, 1.967, 6.304], [4.356, 5.309, 8.145], [2.146, 2.817, 12.653], [9.2, 5.596, 5.206], [3.352, 2.659, 11.634], [3.049, 10.405, 9.985], [4.32, 8.303, 11.344], [9.351, 9.984, 8.826], [1.372, 5.433, 5.253], [4.016, 4.548, 5.134], [2.956, 5.472, 7.347], [5.168, 4.098, 7.421], [2.117, 0.875, 7.75], [8.862, 0.25, 11.943], [3.246, 7.139, 5.313], [9.157, 5.873, 8.379], [6.717, 1.016, 12.756], [4.298, 7.464, 23.866], [9.461, 6.648, 18.047], [0.8, 10.279, 23.821], [6.013, 10.315, 19.726], [4.224, 6.371, 19.425], [0.8, 3.659, 22.331], [4.3, 8.91, 22.344], [9.637, 8.924, 13.716], [6.052, 5.074, 21.849], [2.637, 5.293, 19.834], [7.888, 3.944, 20.164], [1.38, 6.74, 16.904], [4.299, 3.658, 22.333], [9.663, 1.484, 18.116], [4.255, 2.822, 16.242], [6.051, 10.324, 21.86], [0.799, 5.024, 23.806], [7.797, 10.278, 23.82], [7.802, 5.025, 23.806], [2.55, 5.072, 21.85], [0.781, 3.439, 16.422], [2.293, 9.2, 18.1], [2.595, 0.016, 19.587], [7.797, 2.22, 23.862], [9.518, 9.205, 18.148], [7.797, 7.465, 23.865], [6.432, 9.265, 18.04], [6.048, 6.32, 23.436], [7.814, 7.818, 18.634], [4.297, 2.218, 23.864], [0.8, 8.912, 22.346], [0.825, 2.693, 18.422], [7.898, 2.735, 18.338], [2.55, 2.544, 22.049], [9.55, 7.798, 22.054], [7.799, 8.911, 22.345], [9.548, 10.324, 21.864], [9.522, 5.322, 19.804], [6.048, 7.797, 22.053], [2.548, 10.325, 21.862], [9.548, 6.319, 23.436], [9.548, 1.077, 23.445], [2.549, 6.32, 23.436], [2.418, 1.497, 18.012], [9.599, 0.098, 19.722], [0.799, 2.22, 23.861], [0.699, 7.968, 18.409], [6.048, 1.073, 23.443], [9.588, 5.667, 14.981], [0.011, 5.273, 16.591], [9.506, 4.119, 18.133], [4.274, 9.265, 20.206], [0.723, 9.154, 20.183], [7.492, 2.228, 16.507], [7.63, 1.131, 19.562], [9.548, 2.545, 22.051], [4.303, 10.276, 23.818], [6.447, 6.501, 17.995], [4.3, 5.024, 23.806], [4.273, 3.922, 20.22], [4.553, 1.108, 19.22], [0.702, 3.899, 20.167], [6.019, 5.281, 19.648], [9.55, 5.072, 21.849], [6.047, 2.545, 22.05], [7.798, 3.66, 22.332], [2.55, 7.798, 22.054], [6.036, 3.721, 18.329], [4.123, 2.827, 18.149], [2.549, 1.075, 23.444], [7.847, 9.148, 20.24], [0.799, 7.465, 23.865], [6.085, 2.971, 14.607], [2.392, 1.515, 15.001], [0.854, 1.154, 19.94], [10.343, 3.427, 13.013], [4.824, 0.373, 14.435], [1.242, 7.434, 13.38], [7.972, 7.124, 14.239], [2.516, 4.109, 18.268], [4.341, 7.825, 17.302], [7.769, 8.575, 10.84], [0.91, 6.449, 19.74], [10.217, 0.992, 14.15], [8.608, 0.114, 15.971], [7.813, 6.464, 20.125]]}, "structure_after_r2SCAN": {"cell_angstrom": [10.5, 10.5, 29.0], "elements": "O Si Si O Si Si O O O O O O O O Si Si O Si O O Si O Si O O O O O O O O O Si Si Si Si O Si O O O O O O O O O Si Si Si O O Si O Si Si Si O O Si O Si O O O O O O O O Si O O O O Hf O Hf Hf O O Hf O O Hf O O O O O O O O O Hf O O O O Hf Hf O Hf Hf Hf O O Hf O Hf O O Hf Hf Hf O Hf O Hf Hf O Hf O O O O O O O O O O O O Hf O O Hf O O Hf Hf O O Ba Ba O Tl O Tl Tl O Ba Tl O O Ba O", "tags": "00111101010010011110101010000111100000111001111110000100010111100000100121211221211121122222111212121221122221222221121211111112212111122221121211111111111111", "positions_angstrom": [[3.792, 8.636, 7.521], [7.759, 6.128, 5.788], [9.839, 1.04, 9.257], [5.26, 9.426, 12.141], [10.427, 8.755, 8.726], [1.681, 9.919, 10.765], [2.529, 9.743, 5.592], [4.018, 5.29, 9.7], [0.84, 8.974, 7.395], [9.598, 7.361, 8.827], [9.82, 1.981, 7.924], [0.315, 0.647, 5.904], [0.837, 8.694, 10.044], [5.934, 2.507, 5.498], [5.158, 8.145, 8.262], [5.173, 0.392, 12.931], [7.558, 3.152, 11.659], [3.16, 1.2, 8.974], [4.103, 1.432, 12.236], [5.305, 6.587, 7.88], [10.051, 10.43, 12.979], [7.894, 6.068, 7.399], [4.815, 5.384, 11.09], [7.062, 10.428, 5.452], [6.432, 3.245, 9.337], [6.581, 5.103, 5.34], [7.075, 1.338, 7.65], [5.059, 8.904, 5.215], [7.426, 7.683, 5.379], [5.048, 8.352, 9.845], [2.778, 8.692, 11.524], [6.497, 0.864, 10.262], [7.378, 4.11, 10.324], [0.003, 4.905, 5.927], [1.467, 10.311, 6.677], [2.9, 5.617, 5.721], [6.392, 8.9, 7.52], [5.436, 4.038, 5.805], [4.351, 4.039, 11.874], [4.534, 6.798, 11.858], [8.768, 1.837, 10.136], [0.161, 3.307, 5.774], [8.515, 2.015, 5.601], [6.437, 5.339, 10.912], [1.02, 10.212, 12.267], [0.726, 0.75, 10.024], [3.11, 2.523, 9.964], [7.664, 1.446, 11.381], [6.114, 1.694, 8.889], [7.073, 1.446, 6.031], [10.377, 5.223, 7.526], [4.625, 1.343, 8.229], [3.629, 8.592, 5.885], [8.635, 4.92, 9.623], [6.535, 8.962, 5.881], [9.963, 1.967, 6.304], [4.356, 5.309, 8.145], [2.02, 2.961, 12.453], [9.2, 5.596, 5.206], [3.31, 2.731, 11.591], [3.054, 10.451, 9.991], [4.323, 8.373, 11.329], [9.344, 9.986, 8.83], [1.372, 5.433, 5.253], [4.016, 4.548, 5.134], [2.956, 5.472, 7.347], [5.168, 4.098, 7.421], [2.117, 0.875, 7.75], [8.774, 0.301, 11.974], [3.246, 7.139, 5.313], [9.157, 5.873, 8.379], [6.638, 1.144, 12.796], [4.22, 8.12, 23.086], [9.366, 7.273, 17.27], [0.723, 10.934, 23.042], [5.923, 10.946, 18.97], [4.153, 7.023, 18.608], [0.722, 4.314, 21.552], [4.223, 9.566, 21.564], [9.627, 8.996, 13.62], [5.974, 5.729, 21.07], [2.583, 5.945, 19.042], [7.814, 4.598, 19.395], [1.231, 7.388, 16.012], [4.222, 4.313, 21.554], [9.567, 2.138, 17.426], [4.236, 3.272, 15.509], [5.974, 10.979, 21.08], [0.721, 5.679, 23.026], [7.72, 10.933, 23.041], [7.724, 5.68, 23.027], [2.472, 5.728, 21.071], [0.694, 4.004, 15.673], [2.206, 9.862, 17.253], [2.499, 0.616, 18.826], [7.72, 2.876, 23.082], [9.412, 9.833, 17.372], [7.72, 8.12, 23.085], [6.364, 9.9, 17.286], [5.971, 6.975, 22.656], [7.741, 8.445, 17.88], [4.22, 2.874, 23.085], [0.722, 9.567, 21.567], [0.744, 3.308, 17.712], [7.84, 3.378, 17.628], [2.473, 3.199, 21.269], [9.472, 8.453, 21.275], [7.722, 9.566, 21.565], [9.471, 10.979, 21.085], [9.454, 5.984, 19.044], [5.971, 8.452, 21.274], [2.471, 10.98, 21.082], [9.471, 6.974, 22.657], [9.47, 1.732, 22.666], [2.472, 6.975, 22.656], [2.354, 2.126, 17.322], [9.512, 0.722, 18.942], [0.722, 2.876, 23.081], [0.612, 8.62, 17.547], [5.971, 1.728, 22.663], [9.295, 5.985, 14.351], [-0.077, 5.82, 15.874], [9.456, 4.746, 17.41], [4.179, 9.903, 19.43], [0.672, 9.781, 19.367], [7.457, 2.927, 15.78], [7.523, 1.761, 18.793], [9.471, 3.2, 21.271], [4.226, 10.932, 23.038], [6.395, 7.134, 17.194], [4.223, 5.679, 23.027], [4.206, 4.581, 19.438], [4.505, 1.748, 18.458], [0.632, 4.557, 19.411], [5.926, 5.944, 18.854], [9.473, 5.728, 21.069], [5.97, 3.2, 21.27], [7.72, 4.315, 21.552], [2.472, 8.454, 21.274], [5.962, 4.386, 17.539], [4.064, 3.45, 17.403], [2.472, 1.73, 22.664], [7.772, 9.792, 19.473], [0.722, 8.12, 23.086], [6.125, 3.966, 14.083], [2.351, 1.601, 14.692], [0.773, 1.78, 19.204], [10.241, 3.556, 13.045], [4.785, 0.094, 14.443], [0.999, 7.358, 13.019], [7.749, 7.607, 14.108], [2.441, 4.739, 17.487], [4.32, 8.563, 16.342], [7.748, 8.657, 10.775], [0.854, 7.09, 18.871], [10.203, 1.094, 14.065], [7.911, 0.585, 15.319], [7.728, 7.112, 19.37]]}, "run_times": ["melt and quench of 2 cells with the learned potential PET-MAD, 64 runs (158 atoms): 1,939 to 5,186 s each on 4 vCPUs (AMD EPYC, Intel Xeon).", "r²SCAN relaxation, 123 runs (158 atoms): 122 to 1,612 s each on 16 vCPUs (AMD EPYC, Intel Xeon).", "HSE06 single point, 4 runs (158 atoms): 371 to 1,193 s each on 16 vCPUs (AMD EPYC, Intel Xeon)."]}